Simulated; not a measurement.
{"formula": "Hf2ZrFe", "space_group": "Cmcm", "property": "electric field gradients and quadrupole couplings", "method": {"name": "r²SCAN", "program": "dft", "known_error": "In our tests on 74 crystals, none a known magnet or with a U, 83 quadrupole couplings lay typically 10% from the measured ones, but small ones can be far off, and in four salts with nearly degenerate d orbitals Fe's Mössbauer splittings were mostly 1.6 to 3 times too large."}, "notes": ["The gradients are for atoms at rest. Vzz is the tensor's principal value of largest size. A coupling is the size of eQVzz/h, for the isotope's tabulated quadrupole moment Q (Stone, IAEA, INDC(NDS)-0833, 2021).", "Spin–orbit coupling is left out, which can move the gradients at and beside Hf. In our tests it moved some heavy elements' by next to nothing, and Bi's in Bi₂Se₃ by over half.", "The gradients are those of the magnetic state, whose order, uneven filling of the orbitals or slight distortion can give a site a gradient or an asymmetry that the structure's symmetry forbids. Where it makes a site's atoms differ, the largest is given. An NQR line leaves out the hyperfine field of that order, which would split it.", "The remaining notes are on the crystal's structure and ground state.", "r²SCAN puts the magnetic metals Cr, Fe and Co too low in energy beside many of their compounds, so one that has been made can seem unstable, most of all where that element is among its competing phases.", "r²SCAN can give a metal moments that are too large, or that the real one lacks, and can choose the wrong order."], "caution": "Some of these results are doubtful; see the notes after them.", "values": {"sites": {"Hf": {"Vzz_1e21_V_per_m2": -5.69, "asymmetry": 0.38, "Vzz_axis": "at 48° to its shortest bond (to Fe)", "isotope": "177Hf", "quadrupole_coupling_size_MHz": 464, "highest_NQR_line_MHz": 97.8}, "Zr": {"Vzz_1e21_V_per_m2": 6.84, "asymmetry": 0.52, "isotope": "91Zr", "quadrupole_coupling_size_MHz": 29.1, "highest_NQR_line_MHz": 8.34}, "Fe": {"Vzz_1e21_V_per_m2": 5.01, "asymmetry": 0.14}}}, "structure": {"cell": {"a": 3.307, "b": 11.078, "c": 8.589}, "sites": [["Hf", "8f", 0, 0.1385, 0.06], ["Zr", "4c", 0, 0.4362, 0.25], ["Fe", "4c", 0, 0.7433, 0.25]], "relaxed_in": "r²SCAN", "starting_structure": "a calculated one from the Alexandria database"}, "ground_state": {"method": "r²SCAN", "program": "dft", "energy_above_hull_meV_per_atom": 92, "magnetic_order": "antiferromagnetic", "kind_of_order_is_decided_in_this_method": false}, "notes_on_the_results": {"notes": ["At Zr and Fe, a coarser mesh of k-points may change the gradient by up to a quarter, or by 0.04 × 10²¹ V/m² where it is small.", "The remaining notes are on the crystal's structure and ground state.", "The magnetic order is undecided, since the lowest states are too close to rank with confidence."]}, "run_times": {"this_property": ["r²SCAN single point with electric field gradients, 2 runs (16 atoms, spin-polarised): 1.7 min (320 k-points) and 2.9 min (660 k-points) on 16 vCPUs (AMD EPYC)."]}}